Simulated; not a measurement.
{"formula": "Ti2MnAl3", "space_group": "P6_3/mmc", "property": "plasma frequency and Fermi velocity", "method": {"name": "r²SCAN", "program": "The DFT code and BoltzTraP2 26.3.1", "known_error": "In our tests on 28 metals, its plasma frequencies missed the measured ones by 13% in the median and were mostly too high, most of all in the magnets Fe and FeSn, at 1.7 and 2.6 times the measured."}, "notes": ["BoltzTraP2 interpolated the bands from 1704 irreducible k-points. The sums over the Fermi surface are at 300 K, without spin–orbit coupling, averaged over magnetic domains. The plasma frequency is Drude's, unscreened. All electrons are taken to have one mean free path λ, which isn't calculated. Correlations that make electrons heavier are left out.", "These are the figures of the magnetic order that is given, and can change much with that order.", "The remaining notes are on the crystal's structure and ground state.", "r²SCAN can give a metal moments that are too large, or that the real one lacks, and can choose the wrong order."], "caution": "The crystal's structure or ground state is in some doubt; see the notes after the results.", "structure": {"cell": {"a": 5.125, "c": 8.225}, "sites": [["Ti", "4f", "1/3", "2/3", 0.0576], ["Mn", "2a", 0, 0, 0], ["Al", "6h", 0.8311, 0.6622, 0.25]], "relaxed_in": "r²SCAN", "starting_structure": "a calculated one from the Alexandria database"}, "values": {"plasma_frequency_eV": 1.57, "rms_fermi_velocity_1e5_m_per_s": 1.96, "resistivity_times_mean_free_path_1e-16_ohm_m2": 41.8, "lowest_plasma_frequency_eV": 1.49, "highest_plasma_frequency_eV": 1.73, "resistivity_times_mean_free_path_along_best_axis_1e-16_ohm_m2": 35.8, "resistivity_times_mean_free_path_along_worst_axis_1e-16_ohm_m2": 45.6}, "ground_state": {"method": "r²SCAN", "program": "dft", "energy_above_hull_meV_per_atom": 29, "magnetic_order": "antiferromagnetic"}, "notes_on_the_results": {"notes": ["The plasma frequency is 1.49 eV in the ab plane and 1.73 along c, with a root mean square of 1.57. On their own k-mesh, these sums have 0.38 states per eV and atom at the Fermi level.", "The resistivity times λ is 45.6 × 10⁻¹⁶ Ω m² in the ab plane and 35.8 along c, with a harmonic mean of 41.8.", "The remaining notes are on the crystal's structure and ground state.", "In its magnetic order, a distortion shifts atoms by up to 0.05 Å, which is averaged out in the structure that is given."]}, "run_times": {"this_property": ["r²SCAN single point with band energies, 13 runs (24 atoms, 224 k-points, spin-polarised): from 30 s (bands at 48 k-points) to 72 s (bands at 320 k-points) on 16 vCPUs (AMD EPYC), summing to 13 min.", "BoltzTraP2, band interpolation and Boltzmann transport, 5 runs (24 atoms, 26 bands): from 4 s (48 irreducible k-points) to 21 s (1,704 irreducible k-points) on 4 vCPUs (Intel Xeon), summing to 41 s.", "Together these used 3.6 vCPU-hours."]}}